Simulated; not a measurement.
{"material": "amorphous As₃₀S₇₀", "family": "infrared chalcogenide glasses", "design": {"base": "S", "second": "As", "second_percent": 30, "third": null, "third_percent": 0, "fourth": null, "fourth_percent": 0}, "nominal_atomic_percent": {"As": 30.0, "S": 70.0}, "method": "One cell of this glass, which learned potentials quenched from the melt and DFT then relaxed. One cell's values scatter about the glass's. The melts were cooled under a load, which was chosen to bring six trial glasses near their measured densities. So fast a quench leaves more disorder than a real glass has, and the composition may really crystallise or unmix. VASP then calculated the cells in r²SCAN+rVV10 at one k-point, without spin. A cell counts as relaxed if no force is over 0.15 eV/Å. A learned potential proposes how the ions follow a strain or a field, and directions in which it slides are pinned. That can leave one cell's modulus a fifth too high. The moduli are Voigt's averages, an upper bound. Neighbours are counted within 0.4 Å of the sum of their covalent radii but not across four-membered rings, and their means are over the atoms. The mean bond length averages each kind of bond's median. The formation energy is from the elements' crystals and molecules, whose runs had their own cutoff and k-meshes, with no correction. The electrons' responses are plain r²SCAN's. The spectrum is of independent electrons on a finer mesh, with the empty bands raised by HSE06's shift. Tauc's line is fitted where α is 100,000 to 400,000 per cm. The index is at 1550 nm, from that spectrum alone. The index leaves out the defects' absorption, below the Tauc gap or under 0.25 eV in r²SCAN. A nearly gapless cell's index can be a fifth from the others'.", "check_against_measurements": {"summary": "Against measurements on chalcogenide films and glasses, this method's mean error, and its root-mean-square error in a change, were: density 3% low and 4% (32 cases, and 1 with no value); Young's modulus 14% low and 20% (32 cases); index 7% high and 11% (18 cases); dielectric constant κ 4% high and 24% (8 cases, and 2 with no value); Tauc gap 22% low and 29% (27 cases). Over amorphous materials of all sorts, they were 1% high and 2% for 50 bond lengths, and 1% high and 13% for 53 coordination numbers. Between like materials the Tauc gap did no better than predicting no change. There were too few cases to judge dielectric constant κ. No formation energy or thermal conductivity was compared.", "properties": {"density": {"bar": "met", "least_change_taken_as_resolved": "10%"}, "Young's modulus": {"bar": "missed, with an error in a change of 20%, against a bar of 13% and 44% for predicting no change", "least_change_taken_as_resolved": "22%"}, "refractive index": {"bar": "missed, with an error in a change of 11%, against a bar of 3.5% and 22% for predicting no change", "least_change_taken_as_resolved": "13%"}, "mean bond length": {"bar": "missed, with an error in a change of 2.7% among films, against a bar of 2% and 22% for predicting no change", "least_change_taken_as_resolved": "4%"}, "mean coordination number": {"bar": "missed, with an error in a change of 13% (15% among films), against a bar of 10% and 69% for predicting no change", "least_change_taken_as_resolved": "17%"}}, "failed": {"Tauc gap, between like materials": "an error in a change of 29%, against a bar of 9% and 24% for predicting no change"}}, "atoms_in_the_cell": {"As": 30, "S": 70}, "density_g_per_cm3": 2.789, "youngs_modulus_gpa": 11.97, "mean_coordination": 2.3, "mean_bond_length_angstrom": 2.231, "formation_energy_ev_per_atom": -0.026, "static_dielectric_constant": 6.695, "refractive_index": 2.322, "tauc_gap_ev": 2.177, "bulk_modulus_gpa": 9.779, "shear_modulus_gpa": 4.618, "electronic_dielectric_constant": 5.292, "hse06_gap_between_levels_at_gamma_ev": 2.136, "failures": [], "structure_from_the_learned_potential": {"cubic_cell_side_angstrom": 13.886, "positions_angstrom": {"As": [[12.646, 7.797, 0.905], [3.718, 1.918, 13.218], [11.298, 8.238, 7.213], [9.606, 3.169, 1.78], [1.268, 10.741, 4.104], [4.672, 3.513, 6.61], [8.07, 6.681, 13.312], [10.0, 2.931, 7.081], [2.991, 8.452, 7.369], [2.198, 13.307, 6.545], [1.902, 7.486, 10.119], [10.5, 9.379, 4.039], [1.22, 3.019, 8.264], [4.763, 12.287, 10.857], [11.895, 6.034, 3.236], [12.147, 10.22, 11.198], [5.18, 11.099, 7.7], [0.962, 12.31, 9.575], [10.585, 13.154, 11.934], [7.383, 4.517, 3.643], [4.101, 7.303, 4.297], [13.677, 1.381, 10.942], [8.326, 7.117, 7.406], [2.484, 10.864, 13.853], [12.341, 5.315, 8.215], [10.117, 5.795, 10.699], [4.195, 5.063, 0.229], [1.584, 3.253, 1.497], [9.394, 2.319, 11.162], [5.18, 8.328, 0.407]], "S": [[8.36, 0.045, 2.912], [6.647, 10.987, 10.395], [4.326, 12.951, 8.76], [1.063, 3.189, 10.505], [12.833, 1.789, 5.496], [7.155, 2.011, 8.728], [7.679, 3.446, 10.124], [10.914, 1.257, 5.834], [9.438, 8.777, 8.449], [1.37, 13.716, 11.337], [12.378, 5.533, 1.062], [2.175, 7.539, 5.427], [13.194, 7.929, 3.109], [5.7, 0.373, 11.428], [0.675, 5.23, 7.925], [5.363, 6.939, 6.206], [11.572, 10.076, 5.886], [10.146, 4.121, 12.267], [12.825, 10.832, 13.292], [7.741, 0.778, 4.724], [2.02, 4.53, 13.573], [0.409, 12.771, 3.598], [7.528, 6.686, 2.802], [8.562, 1.593, 13.172], [3.56, 2.136, 1.597], [3.836, 5.095, 3.732], [13.022, 2.922, 3.788], [5.259, 0.265, 13.443], [7.203, 8.769, 13.331], [1.984, 8.921, 1.183], [12.342, 6.094, 10.376], [3.571, 6.755, 8.789], [5.509, 11.999, 5.634], [4.675, 10.445, 13.605], [3.217, 9.249, 10.808], [7.231, 11.581, 8.522], [9.57, 4.042, 3.925], [13.098, 2.108, 13.076], [3.533, 3.099, 8.493], [4.824, 10.441, 4.429], [0.393, 13.786, 7.903], [0.566, 1.402, 0.536], [5.18, 3.627, 12.705], [0.896, 7.694, 0.006], [11.128, 11.144, 2.68], [3.383, 11.159, 3.206], [8.603, 10.679, 4.332], [9.99, 7.405, 12.308], [12.608, 11.929, 9.793], [4.828, 1.308, 5.945], [11.62, 3.174, 8.678], [7.348, 3.309, 1.732], [12.288, 12.806, 13.458], [1.649, 11.118, 6.268], [9.787, 10.633, 1.271], [6.817, 8.427, 6.307], [10.029, 6.862, 5.897], [9.092, 6.641, 1.501], [0.922, 8.588, 8.375], [10.05, 11.023, 11.459], [8.921, 1.2, 8.108], [7.928, 10.372, 2.464], [5.817, 1.491, 4.178], [1.734, 0.187, 4.467], [4.409, 6.841, 12.713], [2.92, 4.136, 5.28], [1.729, 10.279, 11.772], [10.066, 0.994, 2.37], [13.517, 4.848, 4.352], [8.662, 13.424, 13.12]]}}, "structure_relaxed_by_dft": {"cubic_cell_side_angstrom": 13.881, "positions_angstrom": {"As": [[13.382, 7.432, 0.394], [3.714, 1.782, 13.242], [11.363, 8.308, 7.219], [9.678, 3.319, 1.902], [1.17, 10.916, 4.106], [4.623, 3.524, 6.565], [8.172, 6.673, 13.281], [9.977, 2.927, 7.165], [2.944, 8.458, 7.365], [2.126, 13.36, 6.644], [1.857, 7.418, 10.118], [10.626, 9.669, 4.141], [1.202, 2.916, 8.199], [4.629, 12.178, 10.869], [11.963, 6.026, 2.835], [12.001, 10.134, 11.329], [5.213, 11.12, 7.651], [0.873, 12.149, 9.658], [10.581, 13.158, 12.158], [7.385, 4.788, 3.607], [3.981, 7.321, 4.238], [13.624, 1.219, 10.884], [8.399, 7.058, 6.973], [2.55, 10.7, 0.113], [12.32, 5.206, 8.255], [10.148, 5.689, 10.661], [4.219, 4.985, 0.029], [1.51, 3.373, 1.304], [9.212, 2.268, 11.222], [5.249, 8.158, 0.305]], "S": [[8.395, 0.111, 2.95], [6.456, 10.806, 10.356], [4.204, 12.872, 8.784], [0.988, 3.051, 10.436], [12.847, 2.062, 5.504], [7.1, 1.961, 8.666], [7.551, 3.388, 10.1], [10.961, 1.405, 5.771], [9.336, 8.654, 8.251], [1.355, 13.605, 11.359], [12.653, 5.321, 0.75], [2.086, 7.53, 5.427], [13.006, 8.032, 2.555], [5.668, 0.215, 11.485], [0.647, 5.127, 7.86], [5.232, 7.113, 6.178], [11.753, 10.208, 6.031], [10.046, 4.072, 12.284], [12.606, 10.669, 13.487], [7.714, 0.79, 4.731], [2.053, 4.424, 13.23], [0.242, 12.952, 3.766], [7.817, 6.927, 2.741], [8.441, 1.585, 13.255], [3.442, 2.199, 1.601], [3.723, 5.081, 3.704], [13.112, 3.116, 3.74], [5.238, 0.118, 13.502], [7.306, 8.757, 13.427], [2.14, 8.945, 1.577], [12.381, 5.956, 10.422], [3.554, 6.77, 8.77], [5.466, 12.084, 5.598], [4.7, 10.272, 13.528], [3.086, 9.206, 10.866], [7.201, 11.585, 8.625], [9.482, 4.121, 4.066], [12.972, 1.96, 12.991], [3.491, 3.104, 8.465], [4.682, 10.581, 4.386], [0.272, 13.649, 8.002], [0.509, 1.448, 0.466], [5.231, 3.433, 12.675], [1.809, 7.224, 0.564], [11.055, 11.49, 2.789], [3.278, 11.473, 3.238], [8.665, 10.754, 4.731], [10.01, 7.385, 12.164], [12.511, 11.875, 9.962], [4.736, 1.369, 5.784], [11.668, 3.054, 8.705], [7.421, 3.547, 1.706], [12.369, 12.682, 13.563], [1.646, 11.165, 6.262], [9.625, 10.73, 1.611], [6.84, 8.379, 5.882], [10.285, 7.011, 5.677], [9.313, 6.672, 1.401], [0.847, 8.508, 8.389], [9.959, 11.063, 11.59], [8.891, 1.154, 8.095], [7.822, 10.7, 2.887], [5.872, 1.712, 4.136], [1.658, 0.284, 4.577], [4.727, 6.679, 12.492], [2.838, 4.219, 5.312], [1.582, 10.002, 12.004], [10.083, 1.128, 2.391], [13.572, 5.079, 4.181], [8.604, 13.419, 13.278]]}}, "run_times": ["melt and quench on a learned NEP in LAMMPS, and an anneal on PET-MAD-S 1.6, 6 runs (100 atoms): 1,363 to 1,432 s each on 4 vCPUs (AMD EPYC).", "r²SCAN+rVV10 relaxation in VASP, 6 runs (100 atoms): 926 to 1,397 s each on 16 vCPUs (AMD EPYC).", "r²SCAN response to a field in VASP, 4 runs (100 atoms): 1,311 to 2,222 s each on 16 vCPUs (AMD EPYC, Intel Xeon).", "r²SCAN+rVV10 force constants in VASP, 4 runs (100 atoms): 555 to 1,522 s each on 16 vCPUs (AMD EPYC, Intel Xeon).", "r²SCAN+rVV10 elastic constants in VASP, 5 runs (100 atoms): 840 to 1,565 s each on 16 vCPUs (AMD EPYC, Intel Xeon).", "HSE06 levels in VASP, 4 runs (100 atoms): 151 to 201 s each on 16 vCPUs (AMD EPYC, Intel Xeon).", "r²SCAN optical spectrum in VASP, 4 runs (100 atoms): 553 to 643 s each on 16 vCPUs (AMD EPYC).", "r²SCAN+rVV10 elastic constants in VASP, with no result: 829 s on 16 vCPUs (Intel Xeon)."]}